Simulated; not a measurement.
{"formula": "C7H6ClFO3S", "space_group": "P2_1/c", "property": "relaxed structure and formation energy", "method": {"name": "r²SCAN+rVV10", "program": "dft", "known_error": "On molecular and organic crystals with hydrogen in our tests, none with a Hubbard U, it put 14 formation energies 0.1 eV per atom below their measured enthalpies, and made volumes 5% too small, on average. Its competing phases and elements may have used any of our builds. Put on one zero, their energies agreed within 0.13 meV per atom in nine of ten, but about one magnetic run in fifty ended in another state."}, "notes": ["The hull is built from a list of measured and predicted phases of these elements, in the same method. Most of those were relaxed by a learned potential and then loosely by DFT, which in a few left the potential's cell as it was.", "The formation energy leaves out zero-point energy, which matters with so much hydrogen.", "The cohesive energy is relative to free atoms, and not to free molecules.", "An organic compound can lie far above the hull and still keep, since its bonds change only over high barriers.", "The groups are judged by their atoms' distances, and leave out bonds to metals.", "A label such as C1 counts that element's sites, in the structure's order.", "Our list of phases has no other structure of this formula, so none was compared.", "In a crystal of molecules, the gap in r²SCAN+rVV10 was typically 35 to 45% narrower than by G₀W₀ in our tests."], "values": {"formation_energy_eV_per_atom": -0.431, "energy_above_hull_meV_per_atom": 292, "cohesive_energy_eV_per_atom": 4.74, "band_gap_eV": 4.33, "gap_is_direct": false, "least_direct_gap_eV": 4.36, "density_g_per_cm3": 1.77, "volume_Å3_per_atom": 11.1, "magnetic_order": "none", "covalent_groups_of_non_metals_per_formula_unit": {"C7H6ClFO3S": 1}, "dimensions_of_bonding": 0, "is_polar": false, "nearest_neighbours_Å": {"C–H": 1.08, "C–F": 1.35, "C–C": 1.38, "C–O": 1.39, "O–S": 1.43, "C–Cl": 1.72}, "neighbours": {"C1": "3 H at 1.09 Å and 1 S at 1.75 Å", "C2, C4 and C7": "1 H at 1.08 Å and 2 C at 1.38 to 1.39 Å (C–C–C 118 to 120°)", "C3": "2 C at 1.39 and 1.40 Å and 1 O at 1.39 Å", "C5": "2 C at 1.39 and 1.40 Å (120° apart) and 1 Cl at 1.72 Å", "C6": "1 F at 1.35 Å and 2 C at 1.38 Å", "H1, H2, H3, H4, H5 and H6": "1 C at 1.08 to 1.09 Å", "O1 and O2": "1 S at 1.43 Å", "O3": "1 C at 1.39 Å and 1 S at 1.62 Å (C–O–S 119°)", "S": "3 O (2 at 1.43 and 1 at 1.62 Å, the nearest two 120° apart) and 1 C at 1.75 Å", "Cl": "1 C at 1.72 Å", "F": "1 C at 1.35 Å"}, "lowest_mixture_of_other_formulas": [{"formula": "C", "share_of_atoms": 0.342}, {"formula": "(H3O)Cl", "space_group": "R3m", "share_of_atoms": 0.263, "formation_energy_eV_per_atom": -0.969, "structure_is_from": "the Materials Project"}, {"formula": "(H3O)F", "space_group": "Pnma", "share_of_atoms": 0.263, "formation_energy_eV_per_atom": -1.363, "structure_is_from": "the Materials Project"}, {"formula": "CO2", "space_group": "Pa-3", "share_of_atoms": 0.079, "formation_energy_eV_per_atom": -1.384, "structure_is_from": "the Materials Project"}, {"formula": "S", "share_of_atoms": 0.053}], "energy_above_that_mixture_meV_per_atom": 292}, "structure": {"cell": {"a": 10.76, "b": 7.787, "c": 11.031, "beta": 114.14}, "sites": [["C", "4e", 0.0139, 0.2298, 0.0778], ["C", "4e", 0.2634, 0.5346, 0.8114], ["C", "4e", 0.2866, 0.1335, 0.3563], ["C", "4e", 0.2995, 0.6697, 0.9016], ["C", "4e", 0.3467, 0.169, 0.4922], ["C", "4e", 0.3588, 0.6301, 0.0355], ["C", "4e", 0.3837, 0.0359, 0.5837], ["H", "4e", 0.0009, 0.1058, 0.117], ["H", "4e", 0.0644, 0.2199, 0.0104], ["H", "4e", 0.0837, 0.7054, 0.9719], ["H", "4e", 0.219, 0.5601, 0.7057], ["H", "4e", 0.2827, 0.6983, 0.3679], ["H", "4e", 0.43, 0.0607, 0.6893], ["O", "4e", 0.0606, 0.146, 0.8126], ["O", "4e", 0.1364, 0.524, 0.1652], ["O", "4e", 0.2597, 0.2322, 0.7663], ["S", "4e", 0.112, 0.1386, 0.7115], ["Cl", "4e", 0.3789, 0.1217, 0.0463], ["F", "4e", 0.395, 0.7409, 0.625]], "relaxed_in": "r²SCAN+rVV10", "before_relaxation": {"source": "a measured one from the Crystallography Open Database", "space_group": "P2_1/c", "cell": {"a": 11.268, "b": 7.901, "c": 11.134, "beta": 114.28}, "sites": [["C", "4e", 0.0209, 0.2403, 0.0842], ["C", "4e", 0.2619, 0.5294, 0.8156], ["C", "4e", 0.2852, 0.1343, 0.359], ["C", "4e", 0.2982, 0.6613, 0.9054], ["C", "4e", 0.3474, 0.1704, 0.4923], ["C", "4e", 0.3577, 0.6223, 0.0362], ["C", "4e", 0.3839, 0.0397, 0.5828], ["H", "4e", 0.0113, 0.129, 0.1136], ["H", "4e", 0.0607, 0.2322, 0.0229], ["H", "4e", 0.0631, 0.7076, 0.9582], ["H", "4e", 0.2217, 0.5521, 0.7258], ["H", "4e", 0.2825, 0.7268, 0.3775], ["H", "4e", 0.425, 0.0613, 0.6727], ["O", "4e", 0.0718, 0.1475, 0.8185], ["O", "4e", 0.1423, 0.5208, 0.1755], ["O", "4e", 0.2562, 0.232, 0.7678], ["S", "4e", 0.1185, 0.1382, 0.7184], ["Cl", "4e", 0.3819, 0.124, 0.0462], ["F", "4e", 0.3925, 0.7499, 0.625]]}}, "measured": ["Measured at 292 K: a = 11.268 Å, b = 7.901 Å, c = 11.134 Å and β = 114.28° (Acta Crystallographica E, 2006; COD 2208630). The relaxed volume is 6.7% smaller. In the measured cell, the relaxed fractional coordinates put every atom but H within 0.12 Å of its measured place, and every H within 0.25 Å. A measured place of H is often rough, above all where it was found with X-rays, which hardly see H and put it too near the atom that it is bonded to."], "notes_on_the_results": {"notes": ["DFT reaches this structure both by itself and after a learned potential has taken the relaxation's first steps. No distortion of lower symmetry was looked for, except any that an order of spins or orbitals brings, so the crystal may be unstable against one.", "Its volume ends 7% smaller than in the measured structure from which it began. The calculation leaves out thermal and zero-point expansion.", "The strongest bonds, judged by their lengths, form separate C₇H₆O₃SClF groups, and the shortest contact between those is H–O at 2.24 Å. Between atoms other than H it is Cl–F at 2.94 Å.", "The formation energy is relative to graphite, H₂ molecules, O₂ molecules, orthorhombic S₈, Cl₂ molecules and F₂ molecules.", "No moments survive from a start with parallel spins.", "The band gap is indirect, from the zone-boundary point k = (0, 0.5, 0.5) to Γ. The least direct gap lies at a point near k = (0, 0.26, 0). Here k is in the reciprocal axes of the conventional cell."]}, "run_times": {"relaxation_and_ground_state": ["The learned potential PET-MAD, first guess at the structure, which DFT may not use (76 atoms): 30 s on 4 vCPUs (Intel Xeon).", "r²SCAN+rVV10 single point, 2 runs (76 atoms, 12 k-points, spin-polarised): 32 to 55 s each on 16 vCPUs (Intel Xeon).", "r²SCAN+rVV10 relaxation, 4 runs (76 atoms): from 25 s (18 k-points, 2 steps) to 58 s (12 k-points, 15 steps) on 16 vCPUs (Intel Xeon), summing to 2.6 min.", "r²SCAN+rVV10 single point with band energies, 2 runs (76 atoms, 18 k-points): 19 s (bands at 60 k-points) and 24 s (bands at 30 k-points) on 16 vCPUs.", "Together these used 78 vCPU-minutes."]}}